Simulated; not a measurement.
{"formula": "TlTmS2", "space_group": "R-3m", "property": "dielectric response", "method": {"name": "r²SCAN perturbation theory for the field, and r²SCAN+rVV10 finite displacements for the vibrations, at 0 K", "program": "our DFT code", "known_error": "In our tests against measurements, in r²SCAN, electronic permittivities of main-group and closed-shell compounds were typically 4% too high (65 crystals), and static ones from 20 to 40 were 16% off (20, mostly measured at room temperature), but no tested crystal had 4f in the core without being an oxide."}, "notes": ["The indices and the reflectance, at normal incidence, hold well below the gap and above the vibrations, and the polarisability is by Clausius and Mossotti's relation. A single permittivity is a mean over directions, and the single index and the reflectance follow from the mean electronic permittivity. The principal indices are listed lowest first, and the birefringence is their spread.", "Tensors have x along a and y in the plane of a and b, and a Born tensor is that of the atom at its site's listed position, with a row for each direction of the field.", "The listed frequencies are harmonic, at Γ and transverse, with each degenerate set given once. Stability away from Γ wasn't calculated.", "The values leave out spin–orbit coupling.", "The remaining notes are on the crystal's structure and ground state.", "Tm is calculated as trivalent, with its 4f electrons held in the core, so their moment and levels are left out. Its PAW file is pslibrary's, regenerated with an added f projector that was set by agreement with VASP.", "Tm's empty 4f level may really lie below the conduction band, and narrow the gap.", "The gap in r²SCAN+rVV10 is typically 20 to 30% too narrow, by our tests.", "With spin–orbit coupling a gap in r²SCAN+rVV10 is usually too narrow, so it needn't be nearer the real one than the gap without.", "The ground state's values with spin–orbit coupling are our DFT code's without it, plus the changes that VASP finds in r²SCAN, since our DFT code can't add it with our PAW files that hold 4f electrons in the core."], "caution": "The crystal's structure or ground state is in some doubt; see the notes after the results.", "values": {"static_permittivity": 22.0, "electronic_permittivity": 6.69, "ionic_permittivity": 15.3, "refractive_index": 2.59, "principal_refractive_indices": [2.539, 2.539, 2.678], "birefringence": 0.139, "reflectance_below_the_gap": 0.196, "electronic_polarisability_Å3_per_formula_unit": 15.6, "static_permittivity_tensor": [[18.9, 0, 0], [0, 18.9, 0], [0, 0, 28.3]], "electronic_permittivity_tensor": [[6.45, 0, 0], [0, 6.45, 0], [0, 0, 7.17]], "born_charges_e": [{"site": "Tl", "mean": 2.17, "tensor": [[1.66, 0, 0], [0, 1.66, 0], [0, 0, 3.19]]}, {"site": "Tm", "mean": 3.72, "tensor": [[4.13, 0, 0], [0, 4.13, 0], [0, 0, 2.88]]}, {"site": "S", "mean": -2.94, "tensor": [[-2.9, 0, 0], [0, -2.9, 0], [0, 0, -3.04]]}], "infrared_active_frequencies_cm-1": [44, 74, 181, 217], "permittivity_that_each_adds": [2.0, 5.33, 6.27, 1.72], "other_optical_frequencies_cm-1": [224, 285], "highest_polar_longitudinal_frequency_cm-1": 296}, "structure": {"cell": {"a": 3.925, "c": 22.396}, "sites": [["Tl", "3a", 0, 0, 0], ["Tm", "3b", 0, 0, 0.5], ["S", "6c", 0, 0, 0.2323]], "relaxed_in": "r²SCAN+rVV10", "starting_structure": "a calculated one from the Materials Project"}, "ground_state": {"method": "r²SCAN+rVV10", "program": "our DFT code", "energy_above_hull_meV_per_atom": 0, "magnetic_order_without_4f_moments": "none"}, "notes_on_the_results": {"notes": ["Of the 15.3 that the ions add to the mean permittivity, 6.27 comes from the vibration at 181 cm⁻¹ (kinetic energy 76% S and 24% Tm), 5.33 from that at 74 cm⁻¹ (52% Tl, 24% Tm and 24% S) and 2.00 from that at 44 cm⁻¹ (53% Tl and 38% Tm). The polar vibrations' mean frequency, weighted by what each adds and taken over inverse squares, is 83 cm⁻¹.", "The lowest optical vibration's kinetic energy is 53% Tl and 38% Tm, and the highest one's 100% S.", "The structure's symmetry forbids piezoelectricity.", "The remaining notes are on the crystal's structure and ground state.", "The ground state's band edges weren't searched for again with spin–orbit coupling, so its gap with that may be too wide."]}, "run_times": {"this_property": ["Our DFT code, r²SCAN+rVV10 finite-difference Γ-point phonons with their ground state (4 atoms, 196 k-points): 48 s on 16 vCPUs (AMD EPYC).", "Our DFT code, r²SCAN DFPT permittivity and Born charges with their ground state (4 atoms, 196 k-points, 256-point k-mesh for the field's response in a reduced basis, 2,160-point k-mesh for the sum of the electric susceptibility): 3.2 min on 4 vCPUs (AMD EPYC).", "Together these used 26 vCPU-minutes."]}}